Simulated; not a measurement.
{"formula": "Al2BiAs", "space_group": "I-42d", "property": "Seebeck coefficient against doping and temperature", "of": {"carriers": "electrons"}, "method": {"name": "Boltzmann equation at a constant relaxation time, on r²SCAN's bands with spin–orbit coupling and without rVV10", "program": "The DFT code and BoltzTraP2 26.3.1", "known_error": "In our tests on 18 doped crystals with gaps under 1 eV in r²SCAN, it missed 76 measured coefficients by 24 μV/K in the median, and nine in ten by under 100."}, "notes": ["BoltzTraP2 interpolated the bands from 213 k-points that symmetry leaves distinct, and misses further points near the edges by about 1 meV.", "Each mass is that of one parabolic band with as many electrons and the same conductivity or Seebeck coefficient. Those are of the electrons alone, and count the undoped crystal's own among them.", "The values without an axis are for grains of all orientations side by side.", "While one sign of carrier conducts, the coefficient depends on how the relaxation time changes with energy, and not on its length. The second set of values has scattering in proportion to the density of states, which in doped crystals missed measurements by more, nearly always falling short, and sometimes had the wrong sign.", "Doping only moves the Fermi level in the static crystal's bands, which is crude at 10²¹ per cm³. Phonon drag and polarons are left out, and whether the crystal can be so doped or so heated isn't calculated.", "The remaining notes are on the crystal's structure and ground state.", "Without spin–orbit coupling, the gap in r²SCAN+rVV10 of a compound of Pb, Bi or Po can be far wider than the real one, as it is in PbTe and Bi₂Te₃.", "With spin–orbit coupling a gap in r²SCAN+rVV10 is usually too narrow, so it needn't be nearer the real one than the gap without."], "caution": "Some of these results are doubtful; see the notes after them.", "values": {"net_doping_per_cm3": [1e+18, 1e+19, 1e+20, 1e+21], "seebeck_coefficient_microvolt_per_K": {"300 K": [-360, -227, -101, -42], "600 K": [-538, -347, -178, -79], "900 K": [-597, -423, -240, -112]}, "seebeck_coefficient_with_scattering_by_density_of_states_microvolt_per_K": {"300 K": [-154, -4, -39, -17], "600 K": [-326, -142, -55, -33], "900 K": [-419, -237, -98, -50]}, "seebeck_coefficient_by_axis_microvolt_per_K": {"a": {"300 K": [-367, -228, -102, -41], "600 K": [-541, -349, -181, -78], "900 K": [-602, -426, -242, -110]}, "c": {"300 K": [-338, -223, -98, -46], "600 K": [-528, -338, -170, -84], "900 K": [-579, -415, -234, -117]}}, "conductivity_over_relaxation_time_1e18_per_ohm_m_s": {"300 K": [0.14, 1.1, 8.7, 64], "600 K": [0.093, 0.9, 8.0, 65], "900 K": [0.083, 0.79, 7.5, 65]}, "conductivity_over_relaxation_time_by_axis_1e18_per_ohm_m_s": {"a": {"300 K": [0.15, 1.2, 9.8, 76], "600 K": [0.1, 1.0, 9.2, 76], "900 K": [0.095, 0.91, 8.6, 76]}, "c": {"300 K": [0.11, 0.83, 6.5, 41], "600 K": [0.068, 0.66, 5.7, 42], "900 K": [0.059, 0.56, 5.2, 44]}}, "undoped_seebeck_coefficient_microvolt_per_K": {"600 K": -276, "900 K": -199}, "undoped_seebeck_coefficient_with_scattering_by_density_of_states_microvolt_per_K": {"600 K": -570, "900 K": -323}, "undoped_seebeck_coefficient_by_axis_microvolt_per_K": {"a": {"600 K": -362, "900 K": -259}, "c": {"600 K": -70, "900 K": -44}}, "undoped_conductivity_over_relaxation_time_1e18_per_ohm_m_s": {"600 K": 0.00043, "900 K": 0.02}, "undoped_conductivity_over_relaxation_time_by_axis_1e18_per_ohm_m_s": {"a": {"600 K": 0.00045, "900 K": 0.021}, "c": {"600 K": 0.00038, "900 K": 0.017}}, "undoped_carriers_of_each_sign_per_cm3": {"600 K": 2900000000000000.0, "900 K": 1.6e+17}, "fermi_level_above_the_conduction_band_bottom_eV": {"300 K": [-0.01, 0.06, 0.15, 0.41], "600 K": [-0.14, -0.02, 0.12, 0.4], "900 K": [-0.3, -0.12, 0.08, 0.38]}, "conductivity_mass_in_electron_masses": {"300 K": [0.2, 0.26, 0.32, 0.44], "600 K": [0.3, 0.31, 0.35, 0.43], "900 K": [0.35, 0.36, 0.38, 0.43]}, "seebeck_mass_in_electron_masses": {"300 K": [0.35, 0.56, 0.79, 1.4], "600 K": [0.7, 0.74, 0.85, 1.4], "900 K": [0.89, 0.9, 0.97, 1.4]}, "highest_power_factor_over_relaxation_time_1e10_W_per_m_K2_s": {"300 K": 11, "600 K": 41, "900 K": 81}, "doping_at_that_power_factor_per_cm3": {"300 K": 1e+21, "600 K": 1e+21, "900 K": 1e+21}, "seebeck_coefficient_at_that_power_factor_microvolt_per_K": {"300 K": -42, "600 K": -79, "900 K": -112}, "with_a_coefficient_of_at_least_100_microvolt_per_K": {"highest_power_factor_over_relaxation_time_1e10_W_per_m_K2_s": {"300 K": 9.1, "600 K": 31}, "doping_at_that_power_factor_per_cm3": {"300 K": 7e+19, "600 K": 4e+20}, "seebeck_coefficient_at_that_power_factor_microvolt_per_K": {"300 K": -121, "600 K": -101}}, "gap_of_these_bands_eV": 0.92}, "structure": {"cell": {"a": 6.004, "c": 11.914}, "sites": [["Al", "8d", 0.2852, 0.25, 0.125], ["Bi", "4a", 0, 0, 0], ["As", "4b", 0, 0, 0.5]], "relaxed_in": "r²SCAN+rVV10", "starting_structure": "a calculated one from the Alexandria database"}, "ground_state": {"method": "r²SCAN+rVV10", "program": "dft", "energy_above_hull_meV_per_atom": 44, "magnetic_order": "none"}, "notes_on_the_results": {"notes": ["The undoped crystal's own electrons and holes change the coefficient by 10 μV/K or more up to 10¹⁸ per cm³ at 900 K, and the second set's often at heavier doping and lower temperature too. Those values hang on the gap, and on giving electrons and holes the same relaxation time. r²SCAN usually makes a gap too narrow. HSE06 gives these bands a gap of 1.08 eV.", "The bands have a gap of 0.92 eV, against a gap of 1.22 eV without spin–orbit coupling.", "Within 0.3 eV of their bottom, the conduction bands have minima at Γ (one valley) and at the zone-boundary point k = (0, 0, 1) (one valley, shared by 2 bands, 0.08 eV higher). Here k is in the reciprocal axes of the conventional cell. Valleys with a barrier of under 15 meV between them count as one.", "The undoped values hang on the gap, and the coefficient above all on the assumption that electrons and holes have the same relaxation time. At 600 K they hold only for a perfect crystal, since a real one's defects can outnumber so few carriers. At 300 K the gap is too wide for the sums to give them.", "The highest power factor is sought among the dopings of 10¹⁷ to 10²¹ per cm³ that give the coefficient the carriers' own sign, and leave the Fermi level within 0.5 eV of the gap. At 300, 600 and 900 K it is still rising at one of those limits. At 300 and 600 K its coefficient is under 100 μV/K in size, so the carriers' own conduction of heat would leave a poor thermoelectric."]}, "run_times": {"this_property": ["r²SCAN single point, 2 runs (8 atoms): 6 s (75 k-points) and 10 s (200 k-points) on 4 vCPUs (Intel Xeon).", "r²SCAN single point with band energies, 3 runs (8 atoms, 75 k-points): from 7 s (bands at 6 k-points) to 11 s (bands at 49 k-points) on 4 vCPUs (Intel Xeon), summing to 27 s.", "r²SCAN+SOC single point with band energies, 4 runs (8 atoms, 75 k-points): from 8 s (bands at 19 k-points) to 23 s (bands at 101 k-points) on 16 vCPUs (AMD EPYC), summing to 61 s.", "BoltzTraP2, band interpolation and Boltzmann transport (8 atoms, 18 bands, 213 irreducible k-points): 11 s on 4 vCPUs (AMD EPYC).", "BoltzTraP2, band interpolation and search for valleys (8 atoms, 18 bands, 213 irreducible k-points): 12 s on 4 vCPUs (AMD EPYC).", "Together these used 21 vCPU-minutes."]}}